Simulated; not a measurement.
{"title": "The resistivity that dilute Zn adds to Ru", "method": "Plane-wave PAW DFT in our DFT code, at 570 eV with a Fermi–Dirac smearing of 0.1 eV. In a small cell of 72 sites, r²SCAN relaxed each defect from one or more shaken starts with no symmetry, and the lowest end was searched for lower electronic and magnetic states in each functional but LAK, which is run without spin, and only where r²SCAN finds no moment. A moment that gains under 0.01 eV is dropped. That form, and up to two within 0.2 eV of it, were then relaxed with their symmetry held in a large cell of 216 sites at the crystal's own lattice, which chose between them. The resistivity is that of a lone defect in the infinite metal, to all orders in the large cell's self-consistent potential (on 4×4×4 k-points), and is averaged over its equivalent sites and orientations. One at.% is one defect for each 100 of the crystal's atoms. PBEsol, RPBE and LAK take the same structure, scaled to their own volume of the crystal. It's the cold, dilute limit, with no phonons, clusters or Kondo effect, and with no spin–orbit coupling unless that is named.", "our tests": "In our r²SCAN tests on about ten symmetric defects in six good metals, a denser mesh or a smearing of 0.04 eV changed the resistivity by at most 2%, and a cell of half the size by at most 4% (or 5% for one very weak scatterer). On 28 impurities' places, about twice as many fresh starts of the same kinds found nothing lower by more than about 0.01 eV, but other kinds of start often did. The functionals' spread is no bound on the error. Where H, B, C, N, O, F, P, S, Cl or Ar stands for a host atom, it was also searched from farther off that site. That found a lower form or pair at about one site in five, as their records say. Other guests had that search only in a few roomy hosts. About 600 of the searched sites also had a wider search in VASP, which led to a still lower form or pair at about 4% of them, so some of the rest probably have one too.", "lab check": "This method passed its lab check on elemental metals. The main method differed from the measured residual resistivities of 67 solutes and vacancies, in 12 elemental metals, by 30% on average, where our limit for passing is 35%. The 6 vacancies were off by a factor of 1.6 on average (5 too high), and the 12 solutes in cobalt by a factor of 1.6 on average (11 too low). The worst was a magnetic solute, too low by a factor of 4.9 in r²SCAN, but within a quarter in three other functionals. The main method differed from 6 less certain values, among them Ru's only two, by a factor of 2.3 on average. We found no measurement for Rh, Ir or a compound.", "host": {"formula": "Ru", "structure": "hcp", "space group": "P6_3/mmc (194)", "a, b and c in r²SCAN, Å": [2.705, 2.705, 4.264]}, "defects": [{"defect": "Zn on the Ru site", "the added resistivity in the dilute limit, in µΩ·cm per at.%, as a mean over directions": {"r²SCAN": 6.4, "PBEsol": 6.45, "RPBE": 6.48, "LAK": 6.45}, "the methods' range, as % of their mean": 1, "that resistivity along each axis, in r²SCAN": {"a": 6.84, "c": 5.53}, "that resistivity from the small cell, in r²SCAN": {"relaxed": 6.41, "with the host's atoms left on their sites": 6.42}, "the relaxed defect, in r²SCAN": {"nearest atoms' distances from it, Å (and those of their sites in the perfect crystal)": ["6 Ru at 2.67 (2.64)", "6 Ru at 2.72 (2.70)"], "largest move of a host atom, Å": 0.03, "swelling of the crystal at a fixed number of sites, Å³, from the stress": 0.4, "Bader charge, e": 0.32}, "search": {"starts": 1}}], "series": ["The resistivity of Zn in place of an atom in conductors for wiring", "The resistivity of foreign atoms on the Ru site of Ru"], "structures, in r²SCAN": {"crystal": {"primitive vectors, Å": [[2.7045, 0.0, 0.0], [-1.3523, 2.3422, 0.0], [0.0, 0.0, 4.2635]], "atoms, Å": ["Ru 0 1.5615 1.0659", "Ru 1.3523 0.7807 3.1976"], "supercell, in primitive vectors": [[3, -3, 0], [-3, -6, 0], [0, 0, -4]]}, "Zn on the Ru site": {"place in the crystal, Å": [0.0, 1.561, 1.066], "nearest atoms, from there": ["Zn 0 0 0", "Ru 0 1.561 -2.165", "Ru 0 1.561 2.165", "Ru 1.352 -0.78 -2.165", "Ru 1.352 -0.78 2.165", "Ru -1.352 -0.78 -2.165", "Ru -1.352 -0.78 2.165", "Ru 2.722 0.004 0", "Ru 1.365 2.355 0", "Ru -1.365 2.355 0", "Ru 1.357 -2.36 0", "Ru -1.357 -2.36 0", "Ru -2.722 0.004 0", "Ru 2.702 1.56 -2.13", "Ru 2.702 1.56 2.13", "Ru 0 -3.12 -2.13", "Ru 0 -3.12 2.13", "Ru -2.702 1.56 -2.13", "Ru -2.702 1.56 2.13", "Ru 0 0 4.258", "Ru 0 0 -4.258"]}}, "run_times": ["r²SCAN relaxation of the perfect crystal in our DFT code (2 atoms): 9 s on 8 vCPUs (AMD EPYC).", "r²SCAN relaxations from several starts, without symmetry, in our DFT code (72 atoms): 612 s on 16 vCPUs (AMD EPYC).", "r²SCAN search for lower electronic states in our DFT code (72 atoms): 1,436 s on 16 vCPUs (AMD EPYC).", "PBEsol stresses of the perfect crystal, for its volume, in our DFT code (2 atoms): 14 s on 8 vCPUs (AMD EPYC).", "PBEsol search for lower electronic states in our DFT code (72 atoms): 202 s on 16 vCPUs (Intel Xeon).", "RPBE stresses of the perfect crystal, for its volume, in our DFT code (2 atoms): 15 s on 8 vCPUs (AMD EPYC).", "RPBE search for lower electronic states in our DFT code (72 atoms): 168 s on 16 vCPUs (AMD EPYC).", "r²SCAN relaxation in our DFT code (216 atoms): 822 s on 16 vCPUs (Intel Xeon).", "r²SCAN residual resistivity in our DFT code, 3 runs (72 to 216 atoms): 189 to 1,822 s each on 16 vCPUs (Intel Xeon).", "PBEsol residual resistivity in our DFT code (216 atoms): 3,304 s on 16 vCPUs (Intel Xeon).", "RPBE residual resistivity in our DFT code (216 atoms): 1,914 s on 16 vCPUs (Intel Xeon).", "LAK stresses of the perfect crystal, for its volume, in our DFT code (2 atoms): 19 s on 8 vCPUs (AMD EPYC).", "LAK residual resistivity in our DFT code, in which at least one calculation stopped for want of memory: 218 s on 16 vCPUs (AMD EPYC).", "LAK residual resistivity in our DFT code (216 atoms): 37 s on one H100.", "r²SCAN single point on the perfect supercell in our DFT code, 2 runs (72 to 216 atoms): 18 to 61 s each on 16 vCPUs (AMD EPYC).", "PBEsol single point on the perfect supercell in our DFT code (216 atoms): 57 s on 16 vCPUs (AMD EPYC).", "RPBE single point on the perfect supercell in our DFT code (216 atoms): 56 s on 16 vCPUs (AMD EPYC).", "r²SCAN stresses of the perfect crystal, for its volume, in our DFT code (2 atoms): 17 s on 8 vCPUs (AMD EPYC)."]}